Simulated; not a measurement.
{"formula": "Na3Fe2PdO6", "space_group": "C2/m", "property": "electric field gradients and quadrupole couplings", "method": {"name": "r²SCAN+U (U = 2.5 eV on Fe)", "program": "dft", "known_error": "In our tests on 74 crystals, none a known magnet or with a U, 83 quadrupole couplings lay typically 10% from the measured ones, but small ones can be far off, and in four salts with nearly degenerate d orbitals Fe's Mössbauer splittings were mostly 1.6 to 3 times too large."}, "notes": ["The gradients are for atoms at rest. Vzz is the tensor's principal value of largest size. A coupling is the size of eQVzz/h, for the isotope's tabulated quadrupole moment Q (Stone, IAEA, INDC(NDS)-0833, 2021). A site's number counts its element's sites in the structure's order.", "The gradients are those of the magnetic state, whose order, uneven filling of the orbitals or slight distortion can give a site a gradient or an asymmetry that the structure's symmetry forbids. Where it makes a site's atoms differ, the largest is given. An NQR line leaves out the hyperfine field of that order, which would split it.", "The remaining notes are on the crystal's structure and ground state.", "r²SCAN+U can choose the wrong magnetic order, or give one to a crystal that really has none."], "caution": "Some of these results are doubtful; see the notes after them.", "values": {"sites": {"Na1": {"Vzz_1e21_V_per_m2": -1.36, "asymmetry": 0.35, "Vzz_axis": "along c", "isotope": "23Na", "quadrupole_coupling_size_MHz": 3.41, "highest_NQR_line_MHz": 1.74}, "Na2": {"Vzz_1e21_V_per_m2": -0.97, "asymmetry": 0.4, "Vzz_axis": "at 42° to its shortest bond (to O)", "isotope": "23Na", "quadrupole_coupling_size_MHz": 2.43, "highest_NQR_line_MHz": 1.25}, "Fe": {"Vzz_1e21_V_per_m2": 3.71, "asymmetry": 0.59}, "Pd": {"Vzz_1e21_V_per_m2": null}, "O1": {"Vzz_1e21_V_per_m2": 2.07, "asymmetry": 0.83, "isotope": "17O", "quadrupole_coupling_size_MHz": 1.28, "highest_NQR_line_MHz": 0.349}, "O2": {"Vzz_1e21_V_per_m2": 7.48, "asymmetry": 0.38, "isotope": "17O", "quadrupole_coupling_size_MHz": 4.63, "highest_NQR_line_MHz": 1.35}}}, "structure": {"cell": {"a": 5.407, "b": 9.059, "c": 5.678, "beta": 110.19}, "sites": [["Na", "2a", 0, 0, 0], ["Na", "4g", 0, 0.3358, 0], ["Fe", "4h", 0, 0.1632, 0.5], ["Pd", "2d", 0, 0.5, 0.5], ["O", "4i", 0.2121, 0, 0.7193], ["O", "8j", 0.2354, 0.3307, 0.6986]], "relaxed_in": "r²SCAN+U (U = 2.5 eV on Fe)", "starting_structure": "a calculated one from the Alexandria database"}, "ground_state": {"method": "r²SCAN+U", "program": "dft", "energy_above_hull_meV_per_atom": 36, "magnetic_order": "antiferromagnetic"}, "notes_on_the_results": {"notes": ["In 10²¹ V/m², Vzz comes out as −9.84 (asymmetry 0.23) at Pd. That isn't given as a value, since it's what is left of large parts that cancel, on which our codes have disagreed.", "Where the asymmetry is near 1, Vzz's sign and axis say little.", "The remaining notes are on the crystal's structure and ground state.", "The crystal has moments on Pd, which has no U, and in our tests on such compounds the gap in r²SCAN+U was typically a third of HSE06's."]}, "run_times": {"this_property": ["r²SCAN+U single point with electric field gradients (24 atoms, 147 k-points, spin-polarised): 36 s on 16 vCPUs (Intel Xeon)."]}}